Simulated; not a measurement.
{"formula": "Li4Y3SbSe8", "space_group": "R-3m", "property": "Bader charges", "method": {"name": "r²SCAN, with Bader's analysis of the density", "program": "our DFT code", "known_error": "In our tests on over 100 crystals, our DFT code's and VASP's mean charges of an element differed by 0.01 e in the median, and by about 0.3 e at most, in perchlorates, where our DFT code's match a calculation with all the electrons."}, "notes": ["Sites are numbered by element in the order of the structure's list, and are given only where an element's atoms differ by 0.05 e or more.", "A Bader charge is not an oxidation state: in a salt it's usually smaller, and in an alloy it also counts how the atoms share the space.", "Our own script averages the atoms' charges, and gives any maximum of the density on a bond between two like atoms of a non-metal or metalloid to those atoms.", "The values leave out spin–orbit coupling.", "The remaining notes are on the crystal's structure and ground state.", "The gap in r²SCAN is typically 20 to 30% too narrow, by our tests."], "values": {"mean_charges_e": {"Li": 0.91, "Y": 1.96, "Sb": 1.1, "Se": -1.33}, "charges_of_unlike_sites_e": {"Se1": -1.44, "Se2": -1.29}, "mean_basin_volumes_Å3": {"Li": 4.1, "Y": 15.0, "Sb": 21.2, "Se": 36.2}}, "structure": {"cell": {"a": 8.134, "c": 19.474}, "sites": [["Li", "3a", 0, 0, 0], ["Li", "9e", 0.5, 0, 0], ["Y", "9d", 0.5, 0, 0.5], ["Sb", "3b", 0, 0, 0.5], ["Se", "6c", 0, 0, 0.2504], ["Se", "18h", 0.1666, 0.8334, 0.5842]], "relaxed_in": "r²SCAN", "starting_structure": "a calculated one from the Alexandria database"}, "ground_state": {"method": "r²SCAN", "program": "our DFT code", "energy_above_hull_meV_per_atom": 7, "magnetic_order": "none"}, "run_times": {"this_property": ["Our DFT code, r²SCAN single point with Bader charges (16 atoms, 5×5×5 k-mesh): 15 s on 4 vCPUs (AMD EPYC)."]}}